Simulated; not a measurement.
{"formula": "MoSb2S", "space_group": "C2/m", "property": "orbital make-up of the electronic states", "method": {"name": "r²SCAN, with Löwdin's projections of the states", "program": "our DFT code", "known_error": "In our tests on 61 crystals, our DFT code and VASP agreed within 0.05 eV on a centre and 1 point on a share nine times in ten, but another choice of orbitals often changes a share by 10 to 60% of itself, and typically moves a centre by 0.1 eV, or by 0.3 for an early metal's d and 0.7 for a metal's p."}, "notes": ["Our DFT code projects the states on free atoms' orbitals, made orthogonal by Löwdin's method, and our own script averages over energy, so counts and shares are approximate.", "A shell's centre is the mean energy of the middle 80% of its filled states, over all its element's atoms, and its marks are the means around their 10% and 90% points. Its count includes its share of the bonds, so a formally empty shell has one too.", "Energies are from the Fermi level, and states are counted down to −17 eV. A shell may have gaps between its marks, so its centre is a mean and needn't be a level. Weight in a distant band can pull a mark far out, and the centre too.", "Densities of states are of both spins, and are converged to about 5%, except beside narrow peaks and in dips. Those at the Fermi level are averaged over about 0.1 eV, so beside a steep edge they take in its tail.", "The rest of the states lies in shells that aren't named, such as most elements' outer s, or in no orbital, as between the atoms. Most metals' empty p shells aren't projected on, so their neighbours' counts and shares take in part of that weight.", "These states are calculated without spin–orbit coupling, which would split Sb 5p."], "structure": {"cell": {"a": 36.885, "b": 6.446, "c": 6.583, "beta": 94.29}, "sites": [["Mo", "4i", 0.122, 0, 0.3278], ["Mo", "4i", 0.3779, 0, 0.6715], ["Mo", "8j", 0.1279, 0.2505, 0.6671], ["Sb", "4i", 0.0109, 0, 0.7971], ["Sb", "4i", 0.0863, 0, 0.9222], ["Sb", "4i", 0.4137, 0, 0.078], ["Sb", "4i", 0.4893, 0, 0.2032], ["Sb", "8j", 0.1629, 0.2503, 0.0729], ["Sb", "8j", 0.2389, 0.2256, 0.203], ["S", "4i", 0.1714, 0, 0.5831], ["S", "4i", 0.3285, 0, 0.4174], ["S", "8j", 0.0784, 0.25, 0.4125]], "relaxed_in": "r²SCAN", "starting_structure": "a measured one from the Crystallography Open Database"}, "values": {"filled_shells": {"Mo 4d": {"electrons_per_atom": 5.3, "centre_eV": -3.27, "lower_mark_eV": -7.4, "upper_mark_eV": -1.2}, "Sb 5s": {"electrons_per_atom": 1.7, "centre_eV": -9.53, "lower_mark_eV": -11.9, "upper_mark_eV": -4.8}, "Sb 5p": {"electrons_per_atom": 3.2, "centre_eV": -3.27, "lower_mark_eV": null, "upper_mark_eV": -1.4}, "S 3p": {"electrons_per_atom": 4.3, "centre_eV": -4.45, "lower_mark_eV": -6.0, "upper_mark_eV": -2.0}}, "states_at_the_fermi_level_per_eV_per_atom": 0.15, "mean_states_per_eV_per_atom_in_ranges_from_the_fermi_level": {"−1.5 to 0 eV": 0.32, "−0.3 to 0 eV": 0.13, "0 to 0.3 eV": 0.21, "0 to 1.5 eV": 0.57}, "shares_at_the_fermi_level_percent": {"Mo 4d": 49, "Sb 5p": 36, "S 3p": 7, "Sb 5s": 4, "the rest": 4}, "states_at_the_fermi_level_per_eV_per_atom_of_its_element": {"Mo 4d": 0.3, "Sb 5s": 0.012, "Sb 5p": 0.11, "S 3p": 0.045}}, "ground_state": {"method": "r²SCAN", "program": "our DFT code", "energy_above_hull_meV_per_atom": 0, "magnetic_order": "none"}, "notes_on_the_results": {"notes": ["Part of Sb 5p lies far down, among the s bands, which pull its lower mark down to −7.8 eV, so that isn't given as a value.", "Within 1.5 eV of the Fermi level the density of states, per eV and atom and averaged over about 0.1 eV, is highest (0.96) at +1.15 eV. Within 1.5 eV of the Fermi level it is lowest (0.12) at −0.40 eV."]}, "run_times": {"this_property": ["Our DFT code, r²SCAN single point with density of states (32 atoms, 6×6×6 k-mesh, 1,210-point k-mesh for the density of states): 7.9 min on 16 vCPUs (AMD EPYC)."]}}